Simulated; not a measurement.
{"formula": "Sc2In", "space_group": "P6_3/mmc", "property": "pair of antisites", "of": {"defect": "In and Sc on each other's sites", "charge": 0}, "method": {"name": "r²SCAN supercell, relaxed in a fixed cell", "program": "dft", "known_error": "It wasn't checked against measurement; in our tests larger cells changed it by up to 0.52 eV, and may change it by more where the two atoms aren't neighbours or leave their sites."}, "notes": ["Two nearby atoms of unlike elements, from among In and Sc, were exchanged in a ferromagnetic supercell of 48 atoms that repeats every 10.1 Å, and all atoms were relaxed in the fixed cell.", "An element's sites are numbered in the order in which the structure lists them.", "The remaining notes are on the crystal's structure and ground state.", "r²SCAN can give a metal moments that are too large, or that the real one lacks, and can choose the wrong order."], "caution": "The crystal's structure or ground state is in some doubt; see the notes after the results.", "values": {"energy_to_exchange_two_nearby_atoms_eV": 1.96}, "structure": {"cell": {"a": 5.034, "c": 6.296}, "sites": [["Sc", "2a", 0, 0, 0], ["Sc", "2c", "1/3", "2/3", 0.25], ["In", "2d", "1/3", "2/3", 0.75]], "relaxed_in": "r²SCAN", "starting_structure": "a calculated one from the Materials Project"}, "ground_state": {"method": "r²SCAN", "program": "dft", "energy_above_hull_meV_per_atom": 0, "magnetic_order": "ferromagnetic", "kind_of_order_is_decided_in_this_method": false}, "notes_on_the_results": {"notes": ["The cheapest pair is In–Sc1 (3.30 Å), whose exchange takes 1.96 eV.", "The mean distance to the atoms that were nearest to each site goes from 3.00 to 3.04 Å with Sc on In's site (5 Sc, which end at 2.88 to 3.22 Å) and from 3.28 to 3.29 Å with In on Sc1's site (9 Sc and 5 In, which end at 3.09 to 3.54 Å).", "The exchanged atoms' moments: Sc +0.4 μB, against +0.4 on its own site. Each is counted in a sphere whose size follows the atom's shortest bond, so part of a change can come from that. It changes the crystal's net moment by +1.01 μB.", "A learned potential (PET-OMat) gave DFT its first guesses, and found no other low minimum by pushing the atoms around this pair, leaving aside any in which it goes back. Also relaxed: In–Sc2 (2.91 Å), 0.21 eV higher; In–Sc2 (3.15 Å), 0.33 eV higher. That comparison is only on the relaxation's coarser k-points.", "The remaining notes are on the crystal's structure and ground state.", "The magnetic order is undecided, since the lowest states are too close to rank with confidence."]}, "run_times": {"this_property": ["The learned potential PET-OMat, relaxations of a supercell with an antisite pair (48 atoms, 3 defect positions): 41 s on 16 vCPUs (AMD EPYC).", "r²SCAN relaxation in a fixed cell, 4 runs (48 atoms, 3×3×3 k-mesh, spin-polarised): from 2.2 min (4 steps) to 3.8 min (5 steps) on 16 vCPUs (AMD EPYC), summing to 11 min.", "r²SCAN single point, 7 runs (48 atoms, spin-polarised): from 84 s (3×3×3 k-mesh) to 9.1 min (180 k-points) on 16 vCPUs (AMD EPYC), summing to 21 min.", "r²SCAN single point, 2 runs (6 atoms, spin-polarised): 11 s (6×6×6 k-mesh) and 30 s (1,440 k-points) on 4 vCPUs (AMD EPYC).", "Together these used 8.7 vCPU-hours.", "Its runs, timed or not, include those on the perfect crystal."]}}